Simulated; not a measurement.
{"formula": "La6FePd2", "space_group": "P2_1/c", "property": "plasma frequency and Fermi velocity", "method": {"name": "r²SCAN", "program": "The DFT code and BoltzTraP2 26.3.1", "known_error": "In our tests on 28 metals, its plasma frequencies missed the measured ones by 13% in the median and were mostly too high, most of all in the magnets Fe and FeSn, at 1.7 and 2.6 times the measured."}, "notes": ["BoltzTraP2 interpolated the bands from 5844 irreducible k-points. The sums over the Fermi surface are at 300 K, without spin–orbit coupling. The plasma frequency is Drude's, unscreened. All electrons are taken to have one mean free path λ, which isn't calculated. Correlations that make electrons heavier are left out.", "These are the figures of the magnetic order that is given, and can change much with that order.", "The remaining notes are on the crystal's structure and ground state.", "r²SCAN puts the magnetic metals Cr, Fe and Co too low in energy beside many of their compounds, so one that has been made can seem unstable, most of all where that element is among its competing phases.", "r²SCAN can give a metal moments that are too large, or that the real one lacks, and can choose the wrong order."], "caution": "The crystal's structure or ground state is in some doubt; see the notes after the results.", "values": {"plasma_frequency_eV": 1.78, "rms_fermi_velocity_1e5_m_per_s": 1.96, "resistivity_times_mean_free_path_1e-16_ohm_m2": 32.4, "lowest_plasma_frequency_eV": 1.7, "highest_plasma_frequency_eV": 1.91, "resistivity_times_mean_free_path_along_best_axis_1e-16_ohm_m2": 29.0, "resistivity_times_mean_free_path_along_worst_axis_1e-16_ohm_m2": 35.5, "spin_polarisation_of_current_percent": 9}, "structure": {"cell": {"a": 6.9, "b": 7.581, "c": 12.197, "beta": 120.74}, "sites": [["La", "4e", 0.1012, 0.0423, 0.2468], ["La", "4e", 0.2407, 0.6841, 0.0692], ["La", "4e", 0.367, 0.1722, 0.0594], ["Fe", "2a", 0, 0, 0], ["Pd", "4e", 0.3212, 0.1111, 0.7674]], "relaxed_in": "r²SCAN", "starting_structure": "a calculated one from the Alexandria database"}, "ground_state": {"method": "r²SCAN", "program": "dft", "energy_above_hull_meV_per_atom": 110, "magnetic_order": "ferromagnetic", "kind_of_order_is_decided_in_this_method": false}, "notes_on_the_results": {"notes": ["The plasma frequency is 1.91 eV at 4° from c, 1.73 along b and 1.70 at 4° from the normal to the bc plane, with a root mean square of 1.78.", "The resistivity times λ is 29.0 × 10⁻¹⁶ Ω m² along c, 33.5 along b and 35.5 normal to the bc plane, with a harmonic mean of 32.4.", "The mean plasma frequency is 1.32 eV for the majority spin and 1.20 eV for the minority spin, which add in squares. In these sums the two spins have 0.53 and 0.44 states per eV and atom, with root-mean-square velocities of 1.95 and 1.96 × 10⁵ m/s. With one relaxation time, the current's spin polarisation is 9%, in favour of the majority spin.", "The remaining notes are on the crystal's structure and ground state.", "The magnetic order is undecided, since the lowest states are too close to rank with confidence."]}, "run_times": {"this_property": ["r²SCAN single point with band energies, 33 runs (18 atoms, 168 k-points, spin-polarised): from 2.7 min to 11 min (both of those: bands at 365 k-points) on 16 vCPUs, summing to 2.5 h.", "BoltzTraP2, band interpolation and Boltzmann transport, 5 runs (18 atoms): from 4 s (25 bands, 45 irreducible k-points) to 24 s (26 bands, 2,178 irreducible k-points) on 4 vCPUs, summing to 43 s.", "BoltzTraP2, band interpolation and Boltzmann transport (18 atoms, 26 bands, 5,844 irreducible k-points): 1.8 min on 32 vCPUs (AMD EPYC).", "Together these used 41 vCPU-hours."]}}